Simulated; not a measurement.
{"formula": "ZnMn2Se4", "space_group": "Fd-3m", "property": "plasma frequency and Fermi velocity", "method": {"name": "r²SCAN", "program": "The DFT code and BoltzTraP2 26.3.1", "known_error": "In our tests on 28 metals, its plasma frequencies missed the measured ones by 13% in the median and were mostly too high, most of all in the magnets Fe and FeSn, at 1.7 and 2.6 times the measured."}, "notes": ["BoltzTraP2 interpolated the bands from 72 irreducible k-points. The sums over the Fermi surface are at 300 K, without spin–orbit coupling. The plasma frequency is Drude's, unscreened. All electrons are taken to have one mean free path λ, which isn't calculated. Correlations that make electrons heavier are left out.", "These are the figures of the magnetic order that is given, and can change much with that order.", "The remaining notes are on the crystal's structure and ground state.", "Without a U, r²SCAN can turn an insulating sulfide or selenide with moments into a metal, as r²SCAN did GaV₄S₈ in our tests, though most such metals had no gap in HSE06 either.", "r²SCAN can give a metal moments that are too large, or that the real one lacks, and can choose the wrong order."], "caution": "The crystal's structure or ground state is in some doubt; see the notes after the results.", "structure": {"origin_choice": 2, "cell": {"a": 10.656}, "sites": [["Zn", "8a", 0.125, 0.125, 0.125], ["Mn", "16d", 0.5, 0.5, 0.5], ["Se", "32e", 0.2578, 0.2578, 0.2578]], "relaxed_in": "r²SCAN", "starting_structure": "a calculated one from the Materials Project"}, "values": {"plasma_frequency_eV": 2.28, "rms_fermi_velocity_1e5_m_per_s": 3.31, "resistivity_times_mean_free_path_1e-16_ohm_m2": 32.6, "spin_polarisation_of_current_percent": 100}, "ground_state": {"method": "r²SCAN", "program": "dft", "energy_above_hull_meV_per_atom": 33, "magnetic_order": "ferromagnetic"}, "notes_on_the_results": {"notes": ["The mean plasma frequency is 2.28 eV for the majority spin and 0.00 eV for the minority spin, which add in squares. In these sums the two spins have 0.39 and 0.00 states per eV and atom. With one relaxation time, the current's spin polarisation is 100%, in favour of the majority spin.", "The remaining notes are on the crystal's structure and ground state.", "The Mn ions lie on a symmetry axis and, by a rough count from the net moment, may have their d level partly filled, and no run started from a Jahn–Teller distortion that alternates from ion to ion. So r²SCAN could have missed a gap that needs such a distortion, or an order of the orbitals or charges."]}, "run_times": {"this_property": ["r²SCAN single point with band energies, 5 runs (14 atoms, 7×7×7 k-mesh, spin-polarised): from 13 s (bands at 16 k-points) to 49 s (bands at 320 k-points) on 16 vCPUs (AMD EPYC), summing to 2.4 min.", "BoltzTraP2, band interpolation and Boltzmann transport, 3 runs (14 atoms): from 5 s (11 bands, 16 irreducible k-points) to 5 s (12 bands, 72 irreducible k-points) on 4 vCPUs (AMD EPYC), summing to 15 s.", "Together these used 40 vCPU-minutes."]}}